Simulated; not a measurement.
{"formula": "Ta3Ni5Sb5", "space_group": "C2", "property": "spin–orbit splittings at the band edges", "method": {"name": "r²SCAN with spin–orbit coupling", "program": "dft", "known_error": "In our tests on 11 semiconductors with no atom heavier than tellurium, r²SCAN's split-off energies were typically 5% under the measured ones (in Carrier and Wei, arXiv:cond-mat/0403409), while its gaps are usually too narrow, and its spin splittings have had only one test against measurement (Sakano et al., arXiv:1205.3005)."}, "notes": ["The bands, and so the gap, were made self-consistent with spin–orbit coupling, with no atom moved.", "Coordinates of k are in the reciprocal axes of the conventional cell."], "caution": "The crystal's structure or ground state is in some doubt; see the notes after the results.", "values": {"r²SCAN_gap_without_the_coupling_eV": 0.57, "r²SCAN_gap_with_the_coupling_eV": 0.57, "valence_top_at": "near k = (0.42, 0.5, 0.04)", "conduction_bottom_at": "near k = (0.48, 0, −0.6)", "valence_spin_splitting_meV": 10, "valence_spin_splitting_coefficient_α_eV_Å": 0.18, "conduction_spin_splitting_meV": 7}, "structure": {"cell": {"a": 13.029, "b": 5.945, "c": 9.246, "beta": 134.89}, "sites": [["Ta", "2a", 0, 0, 0], ["Ta", "4c", 0.1973, 0.993, 0.7983], ["Ni", "2b", 0, 0.2108, 0.5], ["Ni", "4c", 0.1092, 0.7587, 0.9156], ["Ni", "4c", 0.1968, 0.243, 0.2796], ["Sb", "2a", 0, 0.5012, 0], ["Sb", "4c", 0.1145, 0.9893, 0.407], ["Sb", "4c", 0.1781, 0.4927, 0.7752]], "relaxed_in": "r²SCAN", "starting_structure": "a calculated one from the Open Quantum Materials Database"}, "ground_state": {"method": "r²SCAN", "program": "dft", "energy_above_hull_meV_per_atom": 0, "magnetic_order": "none"}, "notes_on_the_results": {"notes": ["Without the coupling, neither edge is a threefold level that lies clear of the other bands, so no split-off energy is given.", "Spins at the valence edge: the band's two branches lie 10 meV apart. The edge lies 0.040 Å⁻¹ from the zone-boundary point k = (0.5, 0.5, 0), where time reversal makes them meet, and 1.7 meV higher than the band there. Near that point they part by 2αk, with a linear coefficient α of 0.18 eV Å roughly along [1 3 −3], 0.07 roughly along [1 3 2], and next to nothing at right angles to both. The spins mix Rashba's pattern with a radial one. Their component along any one axis makes up at most 86% of their squared length, with each direction of k weighted by its splitting squared. The points that are equivalent to it, or nearly, have other axes, and over them all the share is 50%. Rashba's pattern makes up 21% of the spins' squared length, with the same weights.", "Spins at the conduction edge: the band's two branches lie 7.2 meV apart. The edge is a valley away from the k-points at which time reversal makes them meet, so it has no linear coefficient. Of such points the band comes nearest to the edge at the zone-boundary point k = (0, 0, 0.5), 26 meV higher, near which its branches part by 2αk, with α of 0.07 eV Å roughly along [2 0 3], under 0.05 along [0 1 0], and next to nothing at right angles to both.", "The remaining notes are on the crystal's structure and ground state.", "Without spin–orbit coupling, a narrow gap in r²SCAN of a compound of Sb, Te, Hg or Tl can be too wide as well as too narrow."]}, "run_times": {"this_property": ["r²SCAN+SOC single point with band energies (13 atoms, 60 k-points, with a search for the band edges over many further k-points): 1.9 min on 16 vCPUs (Intel Xeon)."]}}